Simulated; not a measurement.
{"formula": "MgS", "space_group": "Fm-3m", "property": "relaxed structure and ground state", "method": {"name": "PBEsol", "program": "VASP 6.6.1", "in_general": "The crystal is relaxed with density functional theory in VASP, a plane-wave PAW code, using PBEsol, a GGA functional, with spin. DFT starts from a learned potential's guess (PET-MAD or PET-OMat) where that lies near the starting structure, and from the starting structure too where the guess goes far. A few collinear magnetic orders are tried wherever a moment survives, and the relaxation keeps the starting symmetry unless such an order lowers it. All this is at 0 K, for perfectly ordered crystals, without zero-point energy, spin–orbit coupling, a Hubbard U or long-range dispersion forces. VASP gives the energies, forces and stresses, and our own optimiser moves the atoms and the cell, with the stress corrected for the finite cutoff."}, "values": {"volume_Å3_per_atom": 17.42, "density_g_per_cm3": 2.69, "formation_energy_eV_per_atom": -1.481, "band_gap_eV": 2.72, "least_direct_gap_eV": 3.67, "magnetic_order": "none"}, "structure": {"cell": {"a": 5.185}, "sites": [["Mg", "4a", 0, 0, 0], ["S", "4b", 0.5, 0.5, 0.5]], "relaxed_in": "PBEsol", "starting_structure": "a measured one from the Crystallography Open Database", "before_relaxation": {"space_group": "Fm-3m", "cell": {"a": 5.203}, "sites": [["Mg", "4a", 0, 0, 0], ["S", "4b", 0.5, 0.5, 0.5]]}}, "measured": ["Measured at an unlisted temperature: a = 5.203 Å (Wyckoff, Crystal Structures, volume 1, 1963; COD 9008672). The relaxed volume is 1.0% smaller."], "notes_on_the_results": {"notes": ["Relaxed MgS: space group Fm-3m, 2 atoms in the primitive cell, 17.42 Å³ per atom, 2.69 g/cm³", "Neighbours: Mg has 6 S at 2.59 Å [MgS₆ octahedron]. S has 6 Mg at 2.59 Å. The shortest Mg–Mg distance is 3.67 Å.", "Formation energy: −1.481 eV per atom, from hcp Mg (space group P6_3/mmc) and orthorhombic S₈ (space group Fddd).", "Magnetism: no moments survive from a start with parallel spins.", "Band gap (PBEsol): 2.72 eV, indirect, from Γ to X. The least direct gap is 3.67 eV, at Γ."]}, "run_times": {"this_calculation": ["VASP, PBEsol single point, 2 runs (2 atoms): 4 s (8×8×8 k-mesh) and 7 s (5×5×5 k-mesh, spin-polarised, light settings) on 16 vCPUs.", "The learned potential PET-OMat, finite-difference Hessian to precondition DFT's relaxation (2 atoms): 9 s on 4 vCPUs (AMD EPYC).", "VASP, PBEsol relaxation (2 atoms, 5×5×5 k-mesh, 3 steps): 7 s on 16 vCPUs (AMD EPYC).", "VASP, PBEsol single point with band energies (2 atoms, 7×7×7 k-mesh, bands at 114 k-points): 12 s on 16 vCPUs (Intel Xeon).", "Together these used 8.6 vCPU-minutes."]}}